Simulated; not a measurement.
{"formula": "ScHfB4", "space_group": "P6/mmm", "property": "electric field gradients and quadrupole couplings", "method": {"name": "r²SCAN", "program": "dft", "known_error": "In our tests on 74 crystals, 83 quadrupole couplings of various elements lay typically 10% from the measured ones, and within 25% four times in five, though small ones can be far off."}, "notes": ["The gradients are for atoms at rest. Vzz is the tensor's principal value of largest size. A coupling is the size of eQVzz/h, for the isotope's tabulated quadrupole moment Q (Stone, IAEA, INDC(NDS)-0833, 2021).", "Spin–orbit coupling is left out, which can move the gradients at and beside Hf. In our tests it moved some heavy elements' by next to nothing, and Bi's in Bi₂Se₃ by over half."], "caution": "Some of these results are doubtful; see the notes after them.", "structure": {"cell": {"a": 3.137, "c": 7.014}, "sites": [["Sc", "1a", 0, 0, 0], ["Hf", "1b", 0, 0, 0.5], ["B", "4h", "1/3", "2/3", 0.2519]], "relaxed_in": "r²SCAN", "starting_structure": "a calculated one, made by putting other elements into a structure from the Materials Project or the Crystallography Open Database and relaxing it with the learned potential PET-OMat"}, "values": {"sites": {"Sc": {"Vzz_1e21_V_per_m2": 1.43, "asymmetry": 0.0, "isotope": "45Sc", "quadrupole_coupling_size_MHz": 7.6, "highest_NQR_line_MHz": 1.63}, "Hf": {"Vzz_1e21_V_per_m2": 9.45, "asymmetry": 0.0, "isotope": "177Hf", "quadrupole_coupling_size_MHz": 770, "highest_NQR_line_MHz": 165}, "B": {"Vzz_1e21_V_per_m2": 0.3, "asymmetry": 0.0, "Vzz_axis": "along c", "isotope": "11B", "quadrupole_coupling_size_MHz": 0.298, "highest_NQR_line_MHz": 0.149}}}, "ground_state": {"method": "r²SCAN", "program": "dft", "energy_above_hull_meV_per_atom": 5, "magnetic_order": "none"}, "notes_on_the_results": {"notes": ["By Löwdin's projections, B's p orbital along the axis of Vzz holds 0.92 electrons, and the two across it 0.86 each on average. These counts move charge from anions to cations, so they compare only between sites with like neighbours, and to about 0.03 electron. In our tests an imbalance of under 0.2 electron followed the gradient poorly.", "At Sc and Hf, a coarser mesh of k-points may change the gradient by up to a quarter, or by 0.04 × 10²¹ V/m² where it is small.", "The remaining notes are on the crystal's structure and ground state.", "Another structure of this formula, one from OQMD in space group Immm, lies 5 meV per atom below the crystal."]}, "run_times": {"this_property": ["r²SCAN single point with electric field gradients, 2 runs (6 atoms): 10 s (3,600 k-points) and 17 s (8,112 k-points) on 4 vCPUs (AMD EPYC).", "r²SCAN single point (6 atoms, 1,792 k-points): 7 s on 4 vCPUs (AMD EPYC).", "Together these used 2.3 vCPU-minutes."]}}